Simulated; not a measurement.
{"series": "The ions of RuBrₙ(CO)3, in the gas", "what_changes": "the number of Br ligands, n", "about": "These values are gathered from the members' own records, and the series may have further members that aren't given here. A pair of members is compared in the methods that have both. The methods disagree on it if two put it in opposite orders, each by more than any stated margin, and it's otherwise too close to tell if one is within that margin. Signs are counted likewise. A percentage is null where the mean size is within the margin. Agreement between methods doesn't show that they're right.", "quantities": [{"quantity": "the vertical ionisation energy, in eV", "methods_and_checks": ["Single points in PySCF, in a triple-zeta basis with diffuse functions (quadruple zeta for CCSD(T)), on ωB97X-D3(BJ) structures, with a shared spin–orbit shift and, unless the value is vertical, zero-point energy. A member may never have been made. The check that follows covers only the members that are marked as within it. On 24 measured vertical ionisation energies of transition metals' compounds (d⁰ and d¹⁰ halides and oxides, metallocenes and two carbonyls), ωB97M-V is off by a mean of 0.22 eV (2.3%), which passes the limit of 5% that was set beforehand, as do its trends."], "members": [{"member": "Ru(CO)3", "ωB97M-V": 7.92, "PBE0-D3(BJ)": 8.1, "r²SCAN-D4": 8.23, "B2GP-PLYP-D3(BJ)": 8.4, "CCSD(T)": 8.19}, {"member": "RuBr(CO)3", "ωB97M-V": 8.95, "PBE0-D3(BJ)": 8.92, "r²SCAN-D4": 8.92, "B2GP-PLYP-D3(BJ)": 9.08, "CCSD(T)": 8.95}, {"member": "RuBr2(CO)3", "ωB97M-V": 9.27, "PBE0-D3(BJ)": 9.15, "r²SCAN-D4": 9.04, "B2GP-PLYP-D3(BJ)": 9.34}], "agreement": {"margin": 0.05, "all methods": {"on_each_member's_sign": {"agree": 3, "disagree": 0}, "on_each_pair's_order": {"agree": 3, "disagree": 0}}, "PBE0-D3(BJ) against ωB97M-V": {"on_each_member's_sign": {"agree": 3, "disagree": 0}, "on_each_pair's_order": {"agree": 3, "disagree": 0}, "mean_difference": 0.01, "mean_absolute_difference_as_percent_of_the_mean_size": 1.3, "mean_absolute_difference_in_changes_between_members_as_percent_of_their_mean_size": 22.2}, "r²SCAN-D4 against ωB97M-V": {"on_each_member's_sign": {"agree": 3, "disagree": 0}, "on_each_pair's_order": {"agree": 3, "disagree": 0}, "mean_difference": 0.0167, "mean_absolute_difference_as_percent_of_the_mean_size": 2.2, "mean_absolute_difference_in_changes_between_members_as_percent_of_their_mean_size": 40.0}, "B2GP-PLYP-D3(BJ) against ωB97M-V": {"on_each_member's_sign": {"agree": 3, "disagree": 0}, "on_each_pair's_order": {"agree": 3, "disagree": 0}, "mean_difference": 0.227, "mean_absolute_difference_as_percent_of_the_mean_size": 2.6, "mean_absolute_difference_in_changes_between_members_as_percent_of_their_mean_size": 30.4}, "CCSD(T) against ωB97M-V": {"on_each_member's_sign": {"agree": 2, "disagree": 0}, "on_each_pair's_order": {"agree": 1, "disagree": 0}, "mean_difference": 0.135, "mean_absolute_difference_as_percent_of_the_mean_size": 1.6, "mean_absolute_difference_in_changes_between_members_as_percent_of_their_mean_size": 26.2}}}, {"quantity": "the adiabatic ionisation energy, in eV", "methods_and_checks": ["Single points in PySCF, in a triple-zeta basis with diffuse functions (quadruple zeta for CCSD(T)), on ωB97X-D3(BJ) structures, with a shared spin–orbit shift and, unless the value is vertical, zero-point energy. A member may never have been made. Each ion has the lowest form that any start reached. Other isomers weren't searched for, and may lie lower. The check that follows covers only the members that are marked as within it. On 23 measured adiabatic ionisation energies of transition metals' compounds (small oxides, carbonyls, Cp compounds and three monofluorides), ωB97M-V is off by a mean of 0.22 eV (2.9%), which passes the limit of 5% that was set beforehand, as do its trends."], "members": [{"member": "Ru(CO)3", "note": "ωB97M-V is 0.38 eV from CCSD(T) for this value, so the main value is unsure.", "ωB97M-V": 7.16, "PBE0-D3(BJ)": 7.47, "r²SCAN-D4": 7.69, "B2GP-PLYP-D3(BJ)": 7.8, "CCSD(T)": 7.53}, {"member": "RuBr(CO)3", "ωB97M-V": 8.02, "PBE0-D3(BJ)": 7.97, "r²SCAN-D4": 7.88, "B2GP-PLYP-D3(BJ)": 7.95, "CCSD(T)": 7.94}, {"member": "RuBr2(CO)3", "ωB97M-V": 8.83, "PBE0-D3(BJ)": 8.81, "r²SCAN-D4": 8.9, "B2GP-PLYP-D3(BJ)": 8.96}], "agreement": {"margin": 0.05, "all methods": {"on_each_member's_sign": {"agree": 3, "disagree": 0}, "on_each_pair's_order": {"agree": 3, "disagree": 0}}, "PBE0-D3(BJ) against ωB97M-V": {"on_each_member's_sign": {"agree": 3, "disagree": 0}, "on_each_pair's_order": {"agree": 3, "disagree": 0}, "mean_difference": 0.08, "mean_absolute_difference_as_percent_of_the_mean_size": 1.6, "mean_absolute_difference_in_changes_between_members_as_percent_of_their_mean_size": 21.6}, "r²SCAN-D4 against ωB97M-V": {"on_each_member's_sign": {"agree": 3, "disagree": 0}, "on_each_pair's_order": {"agree": 3, "disagree": 0}, "mean_difference": 0.153, "mean_absolute_difference_as_percent_of_the_mean_size": 3.1, "mean_absolute_difference_in_changes_between_members_as_percent_of_their_mean_size": 40.1}, "B2GP-PLYP-D3(BJ) against ωB97M-V": {"on_each_member's_sign": {"agree": 3, "disagree": 0}, "on_each_pair's_order": {"agree": 3, "disagree": 0}, "mean_difference": 0.233, "mean_absolute_difference_as_percent_of_the_mean_size": 3.5, "mean_absolute_difference_in_changes_between_members_as_percent_of_their_mean_size": 42.5}, "CCSD(T) against ωB97M-V": {"on_each_member's_sign": {"agree": 2, "disagree": 0}, "on_each_pair's_order": {"agree": 1, "disagree": 0}, "mean_difference": 0.145, "mean_absolute_difference_as_percent_of_the_mean_size": 3.0, "mean_absolute_difference_in_changes_between_members_as_percent_of_their_mean_size": 52.3}}}, {"quantity": "the adiabatic electron affinity, in eV", "methods_and_checks": ["Single points in PySCF, in a triple-zeta basis with diffuse functions (quadruple zeta for CCSD(T)), on ωB97X-D3(BJ) structures, with a shared spin–orbit shift and, unless the value is vertical, zero-point energy. A member may never have been made. Each ion has the lowest form that any start reached. Other isomers weren't searched for, and may lie lower. The check that follows covers only the members that are marked as within it. On 36 measured adiabatic electron affinities of transition metals' compounds (mostly oxides and carbonyls, with only two halides), ωB97M-V is off by a mean of 0.20 eV (9.8%), which passes the limit of 12% that was set beforehand, as do its trends."], "members": [{"member": "Ru(CO)3", "ωB97M-V": 1.58, "PBE0-D3(BJ)": 1.81, "r²SCAN-D4": 2.0, "B2GP-PLYP-D3(BJ)": 1.99, "CCSD(T)": 1.79}, {"member": "RuBr(CO)3", "note": "ωB97M-V is 0.38 eV from CCSD(T) for this value, so the main value is unsure.", "ωB97M-V": 2.59, "PBE0-D3(BJ)": 2.8, "r²SCAN-D4": 3.0, "B2GP-PLYP-D3(BJ)": 3.26, "CCSD(T)": 2.97}, {"member": "RuBr2(CO)3", "ωB97M-V": 2.84, "PBE0-D3(BJ)": 2.87, "r²SCAN-D4": 2.93, "B2GP-PLYP-D3(BJ)": 2.93}], "agreement": {"margin": 0.05, "all methods": {"on_each_member's_sign": {"agree": 3, "disagree": 0}, "on_each_pair's_order": {"agree": 2, "disagree": 1}}, "PBE0-D3(BJ) against ωB97M-V": {"on_each_member's_sign": {"agree": 3, "disagree": 0}, "on_each_pair's_order": {"agree": 3, "disagree": 0}, "mean_difference": 0.157, "mean_absolute_difference_as_percent_of_the_mean_size": 6.7, "mean_absolute_difference_in_changes_between_members_as_percent_of_their_mean_size": 15.9}, "r²SCAN-D4 against ωB97M-V": {"on_each_member's_sign": {"agree": 3, "disagree": 0}, "on_each_pair's_order": {"agree": 2, "disagree": 1}, "mean_difference": 0.307, "mean_absolute_difference_as_percent_of_the_mean_size": 13.1, "mean_absolute_difference_in_changes_between_members_as_percent_of_their_mean_size": 26.2}, "B2GP-PLYP-D3(BJ) against ωB97M-V": {"on_each_member's_sign": {"agree": 3, "disagree": 0}, "on_each_pair's_order": {"agree": 2, "disagree": 1}, "mean_difference": 0.39, "mean_absolute_difference_as_percent_of_the_mean_size": 16.7, "mean_absolute_difference_in_changes_between_members_as_percent_of_their_mean_size": 46.0}, "CCSD(T) against ωB97M-V": {"on_each_member's_sign": {"agree": 2, "disagree": 0}, "on_each_pair's_order": {"agree": 1, "disagree": 0}, "mean_difference": 0.295, "mean_absolute_difference_as_percent_of_the_mean_size": 14.1, "mean_absolute_difference_in_changes_between_members_as_percent_of_their_mean_size": 16.8}}}, {"quantity": "the peak of the total cross section for ionisation by electrons, in Å²", "methods_and_checks": ["The binary-encounter-Bethe (BEB) model, on PySCF's Hartree–Fock orbitals with its threshold moved to DFT's ionisation energy, or on G₀W₀'s levels from ωB97X-D3(BJ). Both have core potentials beyond Ne. On 1 measured peak cross section of a transition metal's compound, BEB on Hartree–Fock's levels is off by 0.30 Å² (2.0%), but that is too few to judge."], "members": [{"member": "Ru(CO)3", "BEB on Hartree–Fock's levels": 13.4, "BEB on G₀W₀'s levels": 15.7}, {"member": "RuBr(CO)3", "BEB on Hartree–Fock's levels": 16.2, "BEB on G₀W₀'s levels": 19.0}, {"member": "RuBr2(CO)3", "BEB on Hartree–Fock's levels": 19.5, "BEB on G₀W₀'s levels": 22.8}], "agreement": {"BEB on G₀W₀'s levels against BEB on Hartree–Fock's levels": {"on_each_member's_sign": {"agree": 3, "disagree": 0}, "on_each_pair's_order": {"agree": 3, "disagree": 0}, "mean_difference": 2.8, "mean_absolute_difference_as_percent_of_the_mean_size": 17.1, "mean_absolute_difference_in_changes_between_members_as_percent_of_their_mean_size": 16.4}}}, {"quantity": "the mean static electronic polarisability, in Å³", "methods_and_checks": ["ωB97M-V without its VV10 term, in PySCF, with all electrons in x2c-TZVPPall and diffuse functions. The polarisability is the electronic part alone, from the dipole in small static fields. The check that follows covers only the members that are marked as within it. On 16 measured polarisabilities (of hydrides, halides, three metallocenes and OsO4), ωB97M-V is off by a mean of 0.31 Å³ (3.6%), which passes the limit of 6% that was set beforehand, as do its trends."], "members": [{"member": "Ru(CO)3", "ωB97M-V": 12.8}, {"member": "RuBr(CO)3", "ωB97M-V": 15.7}, {"member": "RuBr2(CO)3", "ωB97M-V": 18.9}]}]}